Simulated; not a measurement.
{"formula": "Cu2SiSe3", "space_group": "Imm2", "property": "band gap", "method": {"name": "HSE06, without phonons or spin–orbit coupling, but for the values that name the coupling", "program": "dft", "known_error": "In our tests on 80 compounds of Cu or Ag, HSE06 missed the measured gap by 0.35 eV on average, and was usually too narrow."}, "notes": ["HSE06's band edges were sought on its k-mesh, at points where the ground state's bands lie at or near their edges, and where its own levels pointed to a narrower gap. So a place that symmetry doesn't fix is usually taken from those bands, and is only rough.", "The change that spin–orbit coupling makes to the gap is from HSE06 made self-consistent with it.", "Coordinates of k are in the reciprocal axes of the conventional cell.", "The remaining notes are on the crystal's structure and ground state.", "r²SCAN puts Cu's and Ag's filled d levels too high, so such a compound's gap is typically 0.6 to 1.1 eV too narrow, and can close."], "structure": {"cell": {"a": 3.888, "b": 11.549, "c": 5.536}, "sites": [["Cu", "4d", 0, 0.3357, 0], ["Si", "2a", 0, 0, 0.034], ["Se", "2b", 0, 0.5, 0.2715], ["Se", "4d", 0, 0.1655, 0.2514]], "relaxed_in": "r²SCAN", "starting_structure": "a calculated one from the Open Quantum Materials Database"}, "values": {"band_gap_eV": 0.52, "gap_type": "indirect", "valence_top_at": "Γ", "conduction_bottom_at": "near k = (0, 1, 0.23)", "least_direct_gap_eV": 0.57, "least_direct_gap_at": "Γ", "band_gap_with_spin_orbit_eV": 0.5, "least_direct_gap_with_spin_orbit_eV": 0.55}, "ground_state": {"method": "r²SCAN", "program": "dft", "energy_above_hull_meV_per_atom": 27, "band_gap_eV": 0.0, "magnetic_order": "none"}, "notes_on_the_results": {"notes": ["The structure was relaxed as a metal's, since r²SCAN leaves it no gap.", "The remaining notes are on the crystal's structure and ground state.", "Another structure of this formula, one from the Materials Project in space group Cc, lies 8 meV per atom below the crystal."]}, "run_times": {"this_property": ["HSE06 single point with band energies, 2 runs (6 atoms, 135 k-points): 23 s (bands at 4 k-points) and 28 s (bands at 7 k-points) on 16 vCPUs (AMD EPYC).", "HSE06 single point (6 atoms, 135 k-points): 35 s on 16 vCPUs (AMD EPYC).", "r²SCAN+SOC single point with band energies (6 atoms, 240 k-points, with a search for the band edges over many further k-points): 31 s on 16 vCPUs (AMD EPYC).", "HSE06+SOC single point with band energies, 3 runs (6 atoms, 135 k-points): from 3.3 min (bands at 2 k-points) to 4.7 min (bands at 6 k-points) on 16 vCPUs (AMD EPYC), summing to 12 min.", "Together these used 3.8 vCPU-hours."]}}